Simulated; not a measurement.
{"formula": "Cs2NaTl3Br6", "space_group": "C2/m", "property": "effective masses", "method": {"name": "r²SCAN+rVV10 without spin–orbit coupling or phonons, as the bare bands' conductivity masses, averaged over each edge's carriers at 300 K", "program": "The DFT code and BoltzTraP2 26.3.1", "known_error": "Without spin–orbit coupling, masses in compounds of Tl, Pb, Bi, Po or At can be far off, and in our tests on two lead chalcogenides were about four times the measured ones or more."}, "notes": ["A carrier's mass is the harmonic mean over directions.", "The distance to the next band is the least at one k-point, among the states within 0.1 eV of the edge.", "Spin–orbit coupling on its heavy atoms can change the masses markedly.", "Coordinates of k are in the reciprocal axes of the conventional cell.", "The remaining notes are on the crystal's structure and ground state.", "Without spin–orbit coupling, the gap in r²SCAN+rVV10 of a halide of Tl or Pb is typically about 10% too narrow.", "With spin–orbit coupling a gap in r²SCAN+rVV10 is usually too narrow, so it needn't be nearer the real one than the gap without."], "values": {"electron_mass_mₑ": 0.49, "electron_masses_by_direction_mₑ": {"at 4° from a": 0.41, "along b": 0.45, "at 4° from the normal to the ab plane": 0.71}, "electron_density_of_states_mass_mₑ": 0.49, "effective_density_of_conduction_states_at_300_K_per_cm3": 8.5e+18, "conduction_bottom_at": "zone-boundary point k = (0, 0, 0.5)", "distance_to_the_next_conduction_band_eV": 1.0, "hole_mass_mₑ": 2.7, "hole_masses_by_direction_mₑ": {"at 17° from the normal to the ab plane": 2.4, "along b": 2.6, "at 17° from a": 3.0}, "hole_density_of_states_mass_mₑ": 4.4, "effective_density_of_valence_states_at_300_K_per_cm3": 2.3e+20, "valence_top_at": "near k = (0.6, 0.02, −0.01)", "distance_to_the_next_valence_band_eV": 0.0}, "structure": {"cell": {"a": 8.377, "b": 14.261, "c": 8.027, "beta": 109.83}, "sites": [["Cs", "4g", 0, 0.3365, 0], ["Na", "2a", 0, 0, 0], ["Tl", "2d", 0, 0.5, 0.5], ["Tl", "4h", 0, 0.1719, 0.5], ["Br", "4i", 0.208, 0, 0.7327], ["Br", "8j", 0.2247, 0.1453, 0.2439]], "relaxed_in": "r²SCAN+rVV10", "starting_structure": "a calculated one from the Alexandria database"}, "ground_state": {"method": "r²SCAN+rVV10", "program": "dft", "energy_above_hull_meV_per_atom": 58, "magnetic_order": "none"}, "run_times": {"this_property": ["r²SCAN+rVV10 single point with band energies, 5 runs (12 atoms, 3×3×3 k-mesh): from 15 s (bands at 39 k-points) to 27 s (bands at 320 k-points) on 16 vCPUs (Intel Xeon), summing to 1.8 min.", "r²SCAN+rVV10 single point with band energies, 2 runs (12 atoms, 3×3×3 k-mesh): 12 s (bands at 1 k-point) and 27 s (bands at 16 k-points) on 4 vCPUs (Intel Xeon).", "BoltzTraP2, band interpolation and Boltzmann transport (12 atoms, 4 bands, 551 irreducible k-points): 16 s on 4 vCPUs (AMD EPYC).", "Together these used 32 vCPU-minutes."]}}